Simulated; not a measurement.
{"material": "amorphous SiO₂/largely crystalline HfO₂ with an oxide layer of 75% Ge and 25% Be", "family": "dipole layers between amorphous silica and largely crystalline hafnia", "design": {"dopant": "Ge", "codopant": "Be", "share": 25}, "added_cations_1e14_per_cm2": {"Be": 1.81, "Ge": 5.44}, "method": "Learned potentials made this structure. NEP89 quenched the two films, and PET-MAD relaxed them, and then, with every mass set to 25 u, melted the middle of the stack at 5000 K, held it at 3200 K for 4.5 ps, cooled it to 1400 K in 9 ps and then to 100 K, and relaxed it. r²SCAN at 500 eV (PAW, Γ point, dipole correction) then relaxed it for up to 12 steps, towards 0.12 eV/Å. Atoms tagged 0 stayed where the potentials put them, and those tagged 2 moved as one body. The undoped stacks' and crystalline oxides' values were calculated beforehand in the DFT code, with the same PAW files. A threshold shift is the vacuum step of a blank, which is the same stack with a layer of HfO₂, less this stack's.", "check_against_measurements": "This method missed its check: for six elements, differences between mean shifts were 0.32 V off, where 0.25 was allowed and predicting no change gives 0.44. That supports a large change's direction, and not its size. The other quantities are unchecked. No measured shift was compared for Be. No measured shift was compared for Ge.", "limits": "There is no silicon channel, gate metal or fixed charge, and the layer was put at the interface by hand. The potentials have no explicit long-range electrostatics. PET-MAD's energies favour large dipoles more than r²SCAN's do, so it probably exaggerates differences between layers. The slab's free faces can set its gap. The melt's height is fixed by an assumed volume for each oxide, which the added thickness mostly repeats.", "note": "This is one small glass. Its step scatters from glass to glass by 0.6 to 1.2 V, depending on the layer, so only the mean of many is a prediction. A state's shares are as the DFT code divides it among the atoms, and another division would give other shares.", "zero_of_the_shifts": "The blank only adds HfO₂ to HfO₂, which should shift nothing, yet its vacuum step lies 0.26 ± 0.05 V from that of the stack with no layer, for an unknown cause. So the zero of these shifts is unsure by about that much, and those from the blank were mostly more negative than the measured ones. This layer's mean shift is negative from the blank and positive from the stack with no layer, so the calculation doesn't show which way it moves a threshold.", "threshold_shift_of_all_cells_V": {"mean": -0.013, "standard_error": 0.083, "cells": 125, "mean_from_the_stack_with_no_layer": 0.26}, "r2SCAN": {"vacuum_step_hafnia_less_silica_eV": -0.21, "slab_gap_eV": 3.424, "highest_filled_state_shares": {"O": 0.94, "Si": 0.0, "Hf": 0.06, "Be": 0.0, "Ge": 0.0}, "lowest_empty_state_shares": {"O": 0.57, "Si": 0.13, "Hf": 0.01, "Be": 0.0, "Ge": 0.29}, "threshold_shift_V": -1.467, "largest_force_left_eV_per_angstrom": 0.647, "dopants": {"Be": {"effective_coordination_number": 2.94, "oxygen_bond_angstrom": 1.545, "share_of_its_oxygens_on_Si": 0.17, "share_of_its_oxygens_on_Hf": 0.5}, "Ge": {"effective_coordination_number": 3.89, "oxygen_bond_angstrom": 1.751, "share_of_its_oxygens_on_Si": 0.43, "share_of_its_oxygens_on_Hf": 0.38}}, "Si_O_Si_bridges": 42, "oxygens_on_one_Si": 12, "O_O_bonds": 0}, "structure_from_the_learned_potentials": {"cell_angstrom": [10.5, 10.5, 29.0], "elements": "O O O O Si O O Si Si Si O O Si O O O O Si Si O O O O O Si Si O Si O O O O O Si Si Si O Si Si Si Si O O O O O O Si O O O O O O O O O O Si Si Si O O Si O O Si O O O Si O O O Hf O O Hf O O O Hf O O Hf O Hf Hf O O O O Hf Hf Hf O O O Hf Hf O O O O O O O Hf Hf Hf Hf O O Hf Hf O O O O Hf O O Hf Hf O Hf O Hf O O O Hf O O O O O O Hf O O O O O O O O O O Be Ge O Be Ge O O Ge O O O O Ge O O Ge Ge", "tags": "0100101111100111011011101001101010000000011100100110101000010000011011102121121212222122211211122112222222111111122211111211211212121212222212111111111111111111111111", "positions_angstrom": [[6.782, 2.084, 7.615], [9.254, 8.398, 10.719], [2.41, 1.189, 8.412], [6.141, 0.869, 5.376], [1.169, 6.056, 12.422], [6.708, 7.78, 6.644], [3.697, 8.361, 11.474], [10.445, 1.942, 11.173], [10.292, 4.991, 9.901], [6.957, 6.686, 12.216], [5.402, 6.698, 12.638], [4.824, 8.987, 5.496], [7.979, 6.825, 7.062], [5.404, 2.727, 12.183], [4.392, 6.036, 10.279], [0.981, 5.426, 10.889], [10.348, 5.186, 8.297], [2.373, 0.522, 9.878], [8.388, 7.294, 9.945], [9.706, 1.882, 8.018], [1.328, 1.627, 10.449], [8.064, 7.646, 12.935], [8.96, 5.794, 10.314], [5.014, 4.557, 7.812], [3.577, 9.8, 12.233], [10.426, 5.354, 6.682], [1.465, 5.712, 6.23], [8.036, 1.976, 14.139], [2.01, 9.463, 9.512], [2.702, 5.34, 8.508], [9.782, 3.52, 10.658], [10.083, 3.88, 6.125], [0.309, 1.909, 12.708], [9.359, 0.531, 8.852], [7.016, 2.098, 6.002], [4.957, 0.007, 6.104], [5.346, 5.989, 5.554], [6.513, 0.741, 8.472], [1.21, 9.049, 8.136], [5.143, 7.518, 6.164], [9.977, 2.309, 6.471], [6.935, 7.158, 10.634], [9.688, 9.76, 12.925], [9.911, 6.623, 16.206], [9.336, 6.486, 6.186], [7.905, 10.429, 8.491], [3.555, 0.399, 10.988], [2.366, 6.455, 7.381], [0.948, 1.643, 6.136], [2.209, 10.067, 13.057], [5.932, 1.266, 9.906], [7.331, 5.355, 7.251], [0.301, 7.419, 12.539], [8.602, 1.874, 5.662], [4.274, 3.464, 9.924], [1.222, 7.476, 7.926], [6.362, 3.542, 5.602], [3.753, 7.246, 7.027], [2.174, 0.802, 6.816], [4.063, 6.812, 11.69], [5.979, 4.816, 6.532], [10.334, 9.829, 8.411], [5.356, 10.391, 7.701], [4.13, 4.898, 9.129], [1.809, 9.721, 6.788], [2.78, 6.197, 12.491], [5.569, 2.714, 10.571], [3.577, 0.885, 5.996], [9.381, 0.957, 10.423], [6.931, 3.613, 10.268], [9.452, 8.306, 12.345], [8.545, 7.534, 8.382], [7.613, 5.623, 21.798], [7.433, 4.567, 17.833], [2.361, 6.742, 22.095], [2.298, 6.937, 19.947], [1.549, 7.853, 17.633], [9.363, 1.49, 22.096], [7.826, 9.809, 17.982], [7.61, 8.149, 21.606], [9.244, 4.263, 19.57], [4.111, 4.158, 23.195], [4.103, 2.902, 21.612], [5.861, 8.114, 23.558], [2.36, 1.493, 22.096], [7.447, 7.051, 17.925], [5.863, 6.74, 22.09], [4.11, 9.407, 23.193], [2.364, 5.308, 23.624], [7.209, 0.588, 13.955], [0.598, 5.111, 18.24], [0.608, 8.148, 21.608], [7.69, 8.382, 19.432], [0.542, 0.258, 13.857], [4.02, 2.803, 19.493], [5.864, 5.306, 23.618], [0.609, 2.899, 21.614], [2.468, 9.521, 19.752], [6.069, 0.487, 17.994], [5.862, 1.491, 22.094], [9.362, 2.863, 23.566], [2.359, 8.115, 23.564], [5.861, 0.055, 23.621], [2.362, 0.057, 23.622], [4.111, 0.376, 21.802], [7.611, 2.899, 21.61], [5.639, 4.241, 19.575], [9.138, 5.718, 17.96], [7.495, 3.203, 19.445], [0.605, 3.3, 19.376], [4.042, 8.406, 19.589], [4.2, 7.125, 18.037], [5.701, 9.5, 19.307], [0.611, 9.404, 23.193], [7.612, 9.403, 23.191], [9.362, 0.053, 23.623], [4.387, 1.72, 17.785], [9.404, 9.566, 19.923], [5.915, 6.983, 19.998], [9.322, 0.577, 18.485], [9.436, 7.06, 19.614], [7.612, 0.374, 21.804], [2.454, 5.931, 18.111], [5.829, 5.801, 18.301], [9.36, 8.112, 23.561], [0.725, 8.562, 19.556], [2.608, 4.25, 19.267], [7.613, 4.157, 23.191], [5.88, 1.691, 19.937], [9.36, 5.306, 23.62], [9.81, 4.1, 16.009], [0.612, 4.155, 23.197], [2.259, 1.892, 19.969], [5.86, 2.866, 23.562], [0.509, 10.074, 18.1], [0.612, 0.372, 21.803], [0.613, 5.621, 21.804], [2.36, 2.866, 23.568], [9.363, 6.74, 22.091], [4.103, 8.151, 21.608], [9.363, 1.811, 20.026], [4.11, 5.625, 21.803], [7.627, 1.817, 17.961], [9.37, 1.699, 15.053], [4.59, 1.603, 14.617], [4.876, 9.787, 13.217], [0.529, 9.635, 15.45], [2.513, 2.572, 16.088], [7.544, 5.18, 12.515], [9.953, 2.629, 16.269], [0.289, 5.38, 15.393], [8.364, 2.491, 12.586], [3.284, 1.357, 16.721], [1.545, 9.444, 16.822], [6.94, 3.11, 14.628], [4.274, 4.309, 14.387], [5.608, 0.152, 14.551], [5.755, 10.163, 16.178], [0.595, 5.146, 13.638], [10.463, 2.219, 17.697], [2.044, 5.387, 15.948], [8.061, 3.841, 11.554], [4.197, 4.758, 17.217], [2.977, 10.348, 16.625], [5.328, 3.012, 13.912], [3.299, 4.082, 15.851]]}, "structure_after_r2SCAN": {"cell_angstrom": [10.5, 10.5, 29.0], "elements": "O O O O Si O O Si Si Si O O Si O O O O Si Si O O O O O Si Si O Si O O O O O Si Si Si O Si Si Si Si O O O O O O Si O O O O O O O O O O Si Si Si O O Si O O Si O O O Si O O O Hf O O Hf O O O Hf O O Hf O Hf Hf O O O O Hf Hf Hf O O O Hf Hf O O O O O O O Hf Hf Hf Hf O O Hf Hf O O O O Hf O O Hf Hf O Hf O Hf O O O Hf O O O O O O Hf O O O O O O O O O O Be Ge O Be Ge O O Ge O O O O Ge O O Ge Ge", "tags": "0100101111100111011011101001101010000000011100100110101000010000011011102121121212222122211211122112222222111111122211111211211212121212222212111111111111111111111111", "positions_angstrom": [[6.782, 2.084, 7.615], [9.219, 8.456, 10.647], [2.41, 1.189, 8.412], [6.141, 0.869, 5.376], [1.193, 6.125, 12.263], [6.708, 7.78, 6.644], [3.703, 8.29, 11.28], [10.436, 1.889, 11.232], [10.302, 4.975, 9.9], [7.011, 6.68, 12.213], [5.441, 6.71, 12.626], [4.824, 8.987, 5.496], [7.979, 6.825, 7.062], [5.425, 2.765, 12.145], [4.458, 5.991, 10.274], [1.064, 5.456, 10.748], [10.348, 5.186, 8.297], [2.356, 0.52, 9.868], [8.4, 7.29, 9.944], [9.706, 1.882, 8.018], [1.311, 1.599, 10.461], [8.158, 7.636, 12.878], [9.007, 5.812, 10.331], [5.014, 4.557, 7.812], [3.572, 9.713, 12.055], [10.426, 5.354, 6.682], [1.465, 5.712, 6.23], [7.972, 1.761, 14.07], [2.001, 9.461, 9.505], [2.702, 5.34, 8.508], [9.811, 3.524, 10.726], [10.083, 3.88, 6.125], [0.347, 1.82, 12.754], [9.359, 0.531, 8.852], [7.016, 2.098, 6.002], [4.957, 0.007, 6.104], [5.346, 5.989, 5.554], [6.513, 0.741, 8.472], [1.21, 9.049, 8.136], [5.143, 7.518, 6.164], [9.977, 2.309, 6.471], [6.95, 7.12, 10.623], [9.717, 9.889, 12.7], [9.47, 6.272, 15.898], [9.336, 6.486, 6.186], [7.905, 10.429, 8.491], [3.597, 0.38, 10.89], [2.366, 6.455, 7.381], [0.948, 1.643, 6.136], [2.22, 9.98, 12.88], [5.952, 1.272, 9.904], [7.331, 5.355, 7.251], [0.404, 7.525, 12.302], [8.602, 1.874, 5.662], [4.288, 3.447, 9.89], [1.222, 7.476, 7.926], [6.362, 3.542, 5.602], [3.753, 7.246, 7.027], [2.174, 0.802, 6.816], [4.109, 6.789, 11.663], [5.979, 4.816, 6.532], [10.334, 9.829, 8.411], [5.356, 10.391, 7.701], [4.13, 4.898, 9.129], [1.809, 9.721, 6.788], [2.808, 6.191, 12.452], [5.596, 2.73, 10.542], [3.577, 0.885, 5.996], [9.363, 0.982, 10.406], [6.971, 3.615, 10.271], [9.512, 8.379, 12.264], [8.545, 7.534, 8.382], [7.152, 5.512, 21.437], [7.031, 4.443, 17.494], [1.9, 6.631, 21.734], [1.839, 6.85, 19.614], [1.103, 7.588, 17.314], [8.902, 1.38, 21.735], [7.346, 9.706, 17.664], [7.15, 8.038, 21.245], [8.805, 4.183, 19.278], [3.65, 4.048, 22.834], [3.642, 2.791, 21.251], [5.401, 8.004, 23.197], [1.9, 1.382, 21.735], [7.018, 6.932, 17.629], [5.402, 6.63, 21.729], [3.65, 9.297, 22.832], [1.903, 5.197, 23.264], [7.083, 0.416, 13.884], [0.159, 4.86, 17.829], [0.147, 8.038, 21.248], [7.236, 8.298, 19.092], [0.636, 0.131, 13.849], [3.546, 2.728, 19.098], [5.404, 5.196, 23.258], [0.149, 2.788, 21.253], [2.025, 9.41, 19.2], [5.589, 0.374, 17.735], [5.402, 1.38, 21.734], [8.901, 2.753, 23.206], [1.898, 8.004, 23.203], [5.401, -0.056, 23.26], [1.902, -0.054, 23.262], [3.65, 0.265, 21.442], [7.15, 2.788, 21.25], [5.25, 4.131, 19.293], [8.714, 5.618, 17.711], [7.078, 3.084, 19.108], [0.172, 3.162, 19.112], [3.573, 8.236, 19.225], [3.754, 6.889, 17.689], [5.238, 9.355, 19.008], [0.15, 9.293, 22.832], [7.151, 9.292, 22.831], [8.902, -0.057, 23.262], [3.789, 1.416, 17.458], [8.973, 9.502, 19.565], [5.457, 6.866, 19.649], [8.865, 0.473, 18.087], [9.035, 6.977, 19.275], [7.152, 0.263, 21.444], [2.0, 5.704, 17.877], [5.417, 5.66, 18.012], [8.9, 8.001, 23.2], [0.266, 8.464, 19.185], [2.087, 4.177, 19.189], [7.152, 4.046, 22.83], [5.385, 1.593, 19.556], [8.9, 5.195, 23.26], [9.757, 3.696, 15.256], [0.152, 4.045, 22.837], [1.828, 1.765, 19.604], [5.4, 2.756, 23.202], [-0.156, 9.723, 17.498], [0.152, 0.262, 21.442], [0.153, 5.51, 21.444], [1.9, 2.755, 23.207], [8.903, 6.629, 21.73], [3.642, 8.04, 21.248], [8.9, 1.702, 19.654], [3.65, 5.514, 21.443], [7.162, 1.695, 17.617], [9.256, 1.288, 14.991], [4.453, 1.489, 14.389], [4.875, 9.64, 13.004], [0.19, 8.837, 14.762], [2.115, 2.43, 15.63], [7.553, 5.151, 12.526], [9.876, 2.404, 15.954], [0.025, 5.185, 15.067], [8.346, 2.379, 12.567], [2.709, 1.189, 16.355], [0.914, 9.022, 16.301], [6.891, 2.902, 14.611], [4.227, 4.206, 14.397], [5.447, 0.016, 14.38], [5.237, 9.942, 15.971], [0.453, 5.197, 13.346], [10.158, 2.066, 17.434], [1.78, 5.247, 15.682], [8.077, 3.791, 11.599], [3.693, 4.317, 17.191], [1.969, 10.398, 15.848], [5.289, 2.919, 13.879], [2.981, 3.904, 15.602]]}, "run_times": ["melt and quench of 2 cells with the learned potential PET-MAD, 64 runs (166 atoms): 2,776 to 7,722 s each on 4 vCPUs (AMD EPYC, Intel Xeon).", "r²SCAN relaxation, 128 runs (166 atoms): 108 to 814 s each on 16 vCPUs (AMD EPYC, Intel Xeon).", "HSE06 single point, 4 runs (166 atoms): 473 to 689 s each on 16 vCPUs (AMD EPYC)."]}